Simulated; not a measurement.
{"formula": "Hf0.938Nb0.062O2", "space_group": "P2_1/c", "property": "random alloy", "of": {"alloy": "Hf1-xNbxO2", "x": 0.062}, "method": {"name": "r²SCAN on a special quasirandom cell of 48 atoms, at 0 K and without the entropy of mixing; the gap is HSE06's without spin–orbit coupling, from that cell's highest filled level to its lowest empty one", "program": "The DFT code, and icet 4.0 for the arrangement", "known_error": "In our one test on a magnet of a 4d or 5d metal HSE06's gap was about 2 eV wider than the measured one, and in 44 magnetic insulators of 3d metals it missed by 0.7 eV on average."}, "notes": ["The gap is that of one small arrangement, whose outermost levels may lie on a few atoms, so it can differ in a larger cell.", "In our tests two codes' mixing energies differed by up to 1.3 meV per atom, which here would be 0.07 eV in the interaction parameter.", "Without a U, r²SCAN's gap in a compound with moments on an open d shell can be several times too narrow, or missing.", "HSE06 can hold up the moments of an open d shell, and open a false gap in a compound that is really a metal, or make a real gap far too wide.", "r²SCAN can choose the wrong magnetic order for an end member, or give one to a crystal that really has none.", "The cell holds a single Nb atom, so it shows an isolated impurity and no clusters.", "The distances are means over each shared site's 7 nearest atoms.", "The formation energy is relative to hcp Hf, bcc Nb and O₂ molecules.", "Our list of phases has no other structure of this formula, so none was compared."], "structure": {"cell": {"a": 5.11, "b": 5.173, "c": 5.302, "beta": 99.65}, "sites": [[{"Hf": 0.938, "Nb": 0.062}, "4e", 0.2235, 0.0426, 0.2919], ["O", "4e", 0.0524, 0.7428, 0.5216], ["O", "4e", 0.4312, 0.1691, 0.6534]], "relaxed_in": "r²SCAN", "starting_structure": "one between the relaxed HfO2 and NbO2, both begun in the structure of HfO2, which is a measured one from the Crystallography Open Database"}, "values": {"band_gap_eV": 1.95, "mixing_energy_meV_per_atom": 5.7, "interaction_parameter_eV_per_shared_site": 0.291, "formation_energy_eV_per_atom": -3.73, "net_spin_moment_μB_per_atom": 0.02, "mean_sizes_of_spin_moments_in_atomic_spheres_μB": {"Nb": 0.45}, "density_g_per_cm3": 9.86, "volume_Å3_per_atom": 11.51, "volume_above_vegards_law_percent": 0.2, "mean_nearest_neighbour_distances_Å": {"Hf–O": 2.14, "Nb–O": 2.13}}, "ground_state": {"method": "r²SCAN", "program": "dft", "energy_above_hull_meV_per_atom": 9}, "notes_on_the_results": {"notes": ["Among measured and predicted phases the hull is of HfO2 (P2_1/c) and NbO2 (I4_1/a), and lies 3 meV per atom below the end members in this structure, from which the mixing energy is taken.", "The cell's spins were started in the antiferromagnetic order that was found for NbO2. No other start was tried, so a lower state may exist, and a real alloy's spins may be disordered. The mixing energy is taken from each end member's own lowest state, which for HfO2 has no moments.", "One atom has most of the cell's spin, so the net moment is an isolated impurity's, and tells of no order.", "The structure is the supercell's average, in HfO2's symmetry, and the atoms lie up to 0.05 Å from its sites. A learned potential took the relaxation's first steps, and DFT finished it."]}, "run_times": {"this_property": ["r²SCAN single point, 10 runs (12 atoms): from 4 s (48 k-points) to 80 s (80 k-points, spin-polarised) on 4 vCPUs, summing to 3.9 min.", "r²SCAN single point, 13 runs: from 12 s (24 atoms, 72 k-points, spin-polarised, light settings) to 37 min (48 atoms, 180 k-points, spin-polarised) on 16 vCPUs, summing to 45 min.", "r²SCAN relaxation (12 atoms, 72 k-points, 7 steps): 47 s on 4 vCPUs (AMD EPYC).", "r²SCAN relaxation, 3 runs: from 54 s (12 atoms, 288 k-points, 9 steps) to 29 min (48 atoms, 80 k-points, spin-polarised, 4 steps) on 16 vCPUs (AMD EPYC), summing to 34 min.", "r²SCAN single point with band energies, 6 runs: from 6 s (12 atoms, 72 k-points, bands at 147 k-points) to 50 min (48 atoms, 180 k-points, bands at 180 k-points, spin-polarised) on 16 vCPUs, summing to 87 min.", "r²SCAN single point with band energies, 3 runs (12 atoms, 72 k-points): from 7 s (bands at 10 k-points) to 12 s (bands at 11 k-points) on 4 vCPUs (AMD EPYC), summing to 26 s.", "r²SCAN+SOC single point with band energies (12 atoms, 48 k-points, bands at 15 k-points): 19 s on 16 vCPUs (AMD EPYC).", "The learned potential PET-MAD, first guess at the structure, which DFT may not use (12 atoms): 17 s on 4 vCPUs (AMD EPYC).", "The learned potential PET-OMat, relaxations of the shaken end members, with the choice of their supercell (48 atoms): 34 s on 4 vCPUs (AMD EPYC).", "icet and the learned potential PET-OMat, search for a special quasirandom structure, and its relaxation to start DFT from (48 atoms): 29 s on 4 vCPUs (AMD EPYC).", "r²SCAN relaxation, unconverged (48 atoms, 80 k-points, spin-polarised, 6 steps): 44 min on 16 vCPUs (AMD EPYC).", "HSE06 single point (48 atoms, 12 k-points, spin-polarised): 27 min on 16 vCPUs (Intel Xeon).", "Together these used 64 vCPU-hours.", "Of these, the runs added for a random alloy's supercell used 64 vCPU-hours.", "Its runs, timed or not, include those on its pure end members."]}}